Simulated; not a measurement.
{"formula": "FrK4Br5", "space_group": "Immm", "property": "band gap", "method": {"name": "HSE06, without phonons or spin–orbit coupling, but for the values that name the coupling", "program": "dft"}, "notes": ["The change that spin–orbit coupling makes to the gap is from HSE06 made self-consistent with it.", "Coordinates of k are in the reciprocal axes of the conventional cell.", "The remaining notes are on the crystal's structure and ground state.", "Nearly all the compounds of Fr from which the hull is built are copies of like elements' compounds, so a missing competing phase is likelier than usual."], "values": {"band_gap_eV": 5.23, "gap_type": "indirect", "valence_top_at": "zone-boundary point k = (0.5, 0, 0.5)", "conduction_bottom_at": "Γ", "least_direct_gap_eV": 5.28, "least_direct_gap_at": "Γ", "band_gap_with_spin_orbit_eV": 5.05, "least_direct_gap_with_spin_orbit_eV": 5.11}, "structure": {"cell": {"a": 4.698, "b": 6.815, "c": 23.902}, "sites": [["Fr", "2a", 0, 0, 0], ["K", "4i", 0, 0, 0.2068], ["K", "4i", 0, 0, 0.3975], ["Br", "2d", 0.5, 0, 0.5], ["Br", "4j", 0.5, 0, 0.1142], ["Br", "4j", 0.5, 0, 0.3025]], "relaxed_in": "r²SCAN+rVV10", "starting_structure": "a guess, made by putting other elements into another crystal's structure, with its cell estimated from like compounds, by learned potentials and a fit to DFT's volumes"}, "ground_state": {"method": "r²SCAN+rVV10", "program": "dft", "energy_above_hull_meV_per_atom": 35, "band_gap_eV": 4.59, "band_gap_with_spin_orbit_eV": 4.43, "magnetic_order": "none"}, "notes_on_the_results": {"on_the_method": {"known_error": "In our tests on ten ionic halides to which it gave 4 to 6 eV, HSE06 was 1.1 to 2.6 eV narrower than the measured band gap."}}, "run_times": {"this_property": ["HSE06 single point with band energies, 2 runs (10 atoms, 15 k-points): 10 s (bands at 1 k-point) and 11 s (bands at 6 k-points) on 16 vCPUs.", "HSE06+SOC single point with band energies (10 atoms, 15 k-points, bands at 1 k-point): 3.6 min on 32 vCPUs (Intel Xeon).", "Together these used 2.0 vCPU-hours."]}}